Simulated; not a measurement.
{"formula": "InSe2", "space_group": "C2/m", "property": "Seebeck coefficient against doping and temperature", "of": {"carriers": "electrons"}, "method": {"name": "Boltzmann equation at a constant relaxation time, on r²SCAN's bands with spin–orbit coupling and without rVV10", "program": "The DFT code and BoltzTraP2 26.3.1", "known_error": "In our tests on 18 doped crystals with gaps under 1 eV in r²SCAN, it missed 76 measured coefficients by 24 μV/K in the median, and nine in ten by under 100. Our checks add no k-points between the lines that a note describes, so a value can occasionally be off by several times what they show, above all where many bands cross near an edge, as in a supercell."}, "notes": ["The undoped values hang on the gap, and the coefficient above all on the assumption that electrons and holes have the same relaxation time. At 300 K they hold only for a perfect crystal, since a real one's defects can outnumber so few carriers.", "Each mass is that of one parabolic band with as many electrons and the same conductivity or Seebeck coefficient. Those are of the electrons alone, and count the undoped crystal's own among them.", "The values without an axis are for grains of all orientations side by side. In so low a symmetry the axes are the conductivity's principal ones, which are found anew at each doping and temperature.", "While one sign of carrier conducts, the coefficient depends on how the relaxation time changes with energy, and not on its length. The second set of values has scattering in proportion to the density of states, which in doped crystals missed measurements by more, nearly always falling short, and sometimes had the wrong sign.", "Doping only moves the Fermi level in the static crystal's bands, which is crude at 10²¹ per cm³. Phonon drag and polarons are left out, and whether the crystal can be so doped or so heated isn't calculated."], "caution": "Some of these results are doubtful; see the notes after them.", "structure": {"cell": {"a": 7.285, "b": 3.909, "c": 11.072, "beta": 96.51}, "sites": [["In", "4i", 0.0213, 0, 0.2512], ["Se", "4i", 0.3174, 0, 0.866], ["Se", "4i", 0.4055, 0, 0.4062]], "relaxed_in": "r²SCAN+rVV10", "starting_structure": "a calculated one from the Alexandria database"}, "values": {"net_doping_per_cm3": [1e+18, 1e+19, 1e+20, 1e+21], "seebeck_coefficient_microvolt_per_K": {"300 K": [-296, -124, -74, -44], "600 K": [-394, -238, -147, -80], "900 K": [-168, -315, -213, -107]}, "seebeck_coefficient_with_scattering_by_density_of_states_microvolt_per_K": {"300 K": [-247, -82, 42, -22], "600 K": [-333, -151, -4, 1], "900 K": [-286, -214, -54, 18]}, "seebeck_coefficient_by_axis_microvolt_per_K": {"best conducting": {"300 K": [-298, -126, -70, -46], "600 K": [-410, -236, -137, -83], "900 K": [-2, -278, -202, -110]}, "second": {"300 K": [-294, -122, -73, -38], "600 K": [-368, -234, -146, -73], "900 K": [-362, -334, -213, -103]}, "third": {"300 K": [-300, -128, -89, -51], "600 K": [-422, -257, -174, -88], "900 K": [-324, -363, -240, -110]}}, "conductivity_over_relaxation_time_1e18_per_ohm_m_s": {"300 K": [0.14, 1.3, 8.7, 43], "600 K": [0.12, 1.1, 7.4, 41], "900 K": [0.36, 0.85, 6.1, 38]}, "conductivity_over_relaxation_time_by_axis_1e18_per_ohm_m_s": {"best conducting": {"300 K": [0.19, 1.8, 12, 53], "600 K": [0.16, 1.4, 9.6, 51], "900 K": [0.57, 1.1, 7.7, 48]}, "second": {"300 K": [0.18, 1.7, 10, 49], "600 K": [0.16, 1.4, 8.9, 47], "900 K": [0.37, 1.1, 7.5, 44]}, "third": {"300 K": [0.056, 0.54, 3.9, 28], "600 K": [0.051, 0.47, 3.6, 26], "900 K": [0.14, 0.4, 3.2, 24]}}, "undoped_seebeck_coefficient_microvolt_per_K": {"300 K": -390, "600 K": -182, "900 K": -106}, "undoped_seebeck_coefficient_with_scattering_by_density_of_states_microvolt_per_K": {"300 K": -862, "600 K": -437, "900 K": -290}, "undoped_seebeck_coefficient_by_axis_microvolt_per_K": {"best conducting": {"300 K": -86, "600 K": 29, "900 K": 72}, "second": {"300 K": -763, "600 K": -446, "900 K": -347}, "third": {"300 K": -654, "600 K": -381, "900 K": -292}}, "undoped_conductivity_over_relaxation_time_1e18_per_ohm_m_s": {"300 K": 8.7e-05, "600 K": 0.035, "900 K": 0.34}, "undoped_conductivity_over_relaxation_time_by_axis_1e18_per_ohm_m_s": {"best conducting": {"300 K": 0.00014, "600 K": 0.057, "900 K": 0.57}, "second": {"300 K": 9.3e-05, "600 K": 0.037, "900 K": 0.32}, "third": {"300 K": 3e-05, "600 K": 0.012, "900 K": 0.13}}, "undoped_carriers_of_each_sign_per_cm3": {"300 K": 450000000000000.0, "600 K": 2.2e+17, "900 K": 2.8e+18}, "fermi_level_above_the_conduction_band_bottom_eV": {"300 K": [-0.02, 0.07, 0.25, 0.42], "600 K": [-0.11, 0.02, 0.19, 0.41], "900 K": [-0.16, -0.07, 0.13, 0.39]}, "conductivity_mass_in_electron_masses": {"300 K": [0.2, 0.21, 0.33, 0.65], "600 K": [0.24, 0.26, 0.38, 0.68], "900 K": [0.36, 0.37, 0.46, 0.73]}, "seebeck_mass_in_electron_masses": {"300 K": [0.21, 0.22, 0.55, 1.5], "600 K": [0.28, 0.31, 0.64, 1.4], "900 K": [0.51, 0.53, 0.78, 1.3]}, "highest_power_factor_over_relaxation_time_1e10_W_per_m_K2_s": {"300 K": 11, "600 K": 29, "900 K": 47}, "doping_at_that_power_factor_per_cm3": {"300 K": 4e+20, "600 K": 6e+20, "900 K": 7e+20}, "seebeck_coefficient_at_that_power_factor_microvolt_per_K": {"300 K": -69, "600 K": -104, "900 K": -130}, "with_a_coefficient_of_at_least_100_microvolt_per_K": {"highest_power_factor_over_relaxation_time_1e10_W_per_m_K2_s": {"300 K": 2.1}, "doping_at_that_power_factor_per_cm3": {"300 K": 9e+18}, "seebeck_coefficient_at_that_power_factor_microvolt_per_K": {"300 K": -132}}, "gap_of_these_bands_eV": 0.52}, "ground_state": {"method": "r²SCAN+rVV10", "program": "dft", "energy_above_hull_meV_per_atom": 49, "magnetic_order": "none"}, "notes_on_the_results": {"notes": ["The undoped crystal's own electrons and holes change the coefficient by 10 μV/K or more up to 10¹⁸ per cm³ at 600 K and up to 10¹⁹ at 900 K, and the second set's often at heavier doping and lower temperature too. Those values hang on the gap, and on giving electrons and holes the same relaxation time. r²SCAN usually makes a gap too narrow. HSE06 gives these bands a gap of 0.87 eV.", "The bands have a gap of 0.52 eV, against a gap of 0.51 eV without spin–orbit coupling.", "Within 0.3 eV of their bottom, the conduction bands have minima at the zone-boundary point k = (0, 0, 0.5) (one valley), at the zone-boundary point k = (0.5, 0.5, 0) (2 valleys, 0.27 eV higher) and at the zone-boundary point k = (1, 0, 0) (one valley, 0.29 eV higher). Here k is in the reciprocal axes of the conventional cell. Valleys with a barrier of under 15 meV between them count as one. Where two bands cross, the interpolation can make the crossing look like a valley.", "The sums count the calculated bands' states within 1.2 eV of the band edges, with BoltzTraP2's limit on the Fermi function's argument (fd._FD_XMAX) set to 60. For the second set, our script finds the mean squared velocity at each energy in bins of 0.005 meV, on up to eight randomly shifted k-meshes.", "BoltzTraP2 interpolated the bands from 1,610 k-points that symmetry leaves distinct, and misses further points near the edges by about 1 meV. The crystal's lattice planes lie up to 11.0 Å apart, so each k-point near a band edge was put on a line of 12 across the zone, at right angles to those planes. As a check, the sums were repeated with lines of half as many, and with a Fourier series that is smoother from one line to the next, each time with other random shifts. That changes the given tables of Seebeck coefficients and conductivities by 2% or less, with a coefficient's size taken as at least 86 μV/K and at most 500.", "The highest power factor is sought among the dopings of 10¹⁷ to 10²¹ per cm³ that give the coefficient the carriers' own sign, and leave the Fermi level within 0.5 eV of the gap. At 300 K its coefficient is under 100 μV/K in size, so the carriers' own conduction of heat would leave a poor thermoelectric.", "The remaining notes are on the crystal's structure and ground state.", "In r²SCAN+rVV10, a gap as narrow as this crystal's is often half the real one, or less."]}, "run_times": {"this_property": ["r²SCAN single point, 2 runs (6 atoms): 4 s (60 k-points) and 12 s (288 k-points) on 4 vCPUs (AMD EPYC).", "r²SCAN single point with band energies (6 atoms, 192 k-points, bands at 234 k-points): 9 s on 16 vCPUs (AMD EPYC).", "r²SCAN single point with band energies, 2 runs (6 atoms, 192 k-points): 9 s (bands at 33 k-points) and 12 s (bands at 22 k-points) on 4 vCPUs (AMD EPYC).", "r²SCAN+SOC single point with band energies, 3 runs (6 atoms, 120 k-points): from 17 s (bands at 82 k-points) to 39 s (bands at 277 k-points) on 16 vCPUs (AMD EPYC), summing to 83 s.", "r²SCAN+SOC single point with band energies, 5 runs (6 atoms, 120 k-points): from 2.0 min (bands at 216 k-points) to 5.0 min (bands at 217 k-points) on 4 vCPUs (Intel Xeon), summing to 17 min.", "BoltzTraP2, band interpolation and Boltzmann transport, 3 runs (6 atoms, 6 bands): from 19 s (1,082 irreducible k-points) to 25 s (1,610 irreducible k-points) on 4 vCPUs (AMD EPYC), summing to 63 s.", "BoltzTraP2, band interpolation and search for valleys (6 atoms, 6 bands, 535 irreducible k-points): 5 s on 4 vCPUs (AMD EPYC).", "Together these used 98 vCPU-minutes."]}}